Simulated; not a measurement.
{"formula": "TlCu2TcCl8", "space_group": "P-1", "property": "Bader charges", "method": {"name": "r²SCAN+U+rVV10 (U = 3 eV on Cu), with Bader's analysis of the density", "program": "our DFT code", "known_error": "In our tests on over 100 crystals, our DFT code's and VASP's mean charges of an element differed by 0.01 e in the median, and by about 0.3 e at most, in perchlorates, where our DFT code's match a calculation with all the electrons."}, "notes": ["Sites are numbered by element in the order of the structure's list, and are given only where an element's atoms differ by 0.05 e or more.", "A Bader charge is not an oxidation state: in a salt it's usually smaller, and in an alloy it also counts how the atoms share the space.", "Our own script averages the atoms' charges, and gives any maximum of the density on a bond between two like atoms of a non-metal or metalloid to those atoms.", "The values leave out spin–orbit coupling.", "The remaining notes are on the crystal's structure and ground state.", "r²SCAN+U+rVV10 can choose the wrong magnetic order, or give one to a crystal that really has none."], "caution": "The crystal's structure or ground state is in some doubt; see the notes after the results.", "values": {"mean_charges_e": {"Tl": 0.8, "Cu": 0.83, "Tc": 1.71, "Cl": -0.52}, "charges_of_unlike_sites_e": {"Cl1": -0.55, "Cl2": -0.5, "Cl3": -0.48, "Cl4": -0.54}, "mean_basin_volumes_Å3": {"Tl": 31.5, "Cu": 13.2, "Tc": 12.4, "Cl": 27.4}}, "structure": {"cell": {"a": 5.979, "b": 6.424, "c": 8.056, "alpha": 73.83, "beta": 80.51, "gamma": 84.54}, "sites": [["Tl", "1a", 0, 0, 0], ["Cu", "2i", 0.481, 0.5204, 0.8114], ["Tc", "1g", 0, 0.5, 0.5], ["Cl", "2i", 0.0821, 0.5224, 0.7746], ["Cl", "2i", 0.165, 0.8299, 0.3639], ["Cl", "2i", 0.3515, 0.304, 0.4574], ["Cl", "2i", 0.5166, 0.7692, 0.9605]], "relaxed_in": "r²SCAN+U+rVV10 (U = 3 eV on Cu)", "starting_structure": "a calculated one from the Alexandria database"}, "ground_state": {"method": "r²SCAN+U+rVV10", "program": "our DFT code", "energy_above_hull_meV_per_atom": 52, "magnetic_order": "antiferromagnetic"}, "notes_on_the_results": {"notes": ["The remaining notes are on the crystal's structure and ground state.", "The crystal has moments on Tc, which has no U, and in our tests on such compounds the gap in r²SCAN+U+rVV10 was typically a third of HSE06's."]}, "run_times": {"this_property": ["Our DFT code, r²SCAN+U+rVV10 single point with Bader charges (24 atoms, 168 k-points, spin-polarised): 3.2 min on 16 vCPUs (Intel Xeon)."]}}